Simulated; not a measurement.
{"formula": "Ti3NiBi", "space_group": "P2_1/m", "property": "relaxed structure and formation energy", "method": {"name": "r²SCAN", "program": "our DFT code", "known_error": "On compounds other than oxides and halides in our tests, it missed measured formation enthalpies by 0.06 eV per atom and volumes by 1.6% on average. Its competing phases and elements may have used any of our builds. Put on one zero, their energies agreed within 0.13 meV per atom in nine of ten, but about one magnetic run in fifty ended in another state."}, "notes": ["A learned potential took the relaxation's first steps, and DFT finished it. No distortion of lower symmetry was looked for, except any that an order of spins or orbitals brings, so the crystal may be unstable against one.", "The hull is built from a list of measured and predicted phases of these elements, in the same method. Most of those were relaxed by a learned potential and then loosely by DFT, which in a few left the potential's cell as it was.", "In our tests the cohesive energies of 22 transition metals missed by 0.4 eV per atom on average, and a compound carries its elements' errors in proportion.", "Without spin–orbit coupling, which lowers free atoms of Tl, Pb, Bi and Po, the cohesive energy is too high.", "The states at the Fermi level are averaged over about 0.1 eV.", "A label such as Ti1 counts that element's sites, in the structure's order.", "The formation energy is relative to ω-Ti (lower in r²SCAN than its usual form), ferromagnetic fcc Ni and rhombohedral Bi.", "Our list of phases has no other structure of this formula, so none was compared.", "r²SCAN can give a metal moments that are too large, or that the real one lacks, and can choose the wrong order."], "structure": {"cell": {"a": 7.012, "b": 3.775, "c": 7.309, "beta": 111.66}, "sites": [["Ti", "2e", 0.0027, 0.25, 0.3202], ["Ti", "2e", 0.2948, 0.25, 0.1114], ["Ti", "2e", 0.6639, 0.25, 0.5597], ["Ni", "2e", 0.9207, 0.25, 0.8999], ["Bi", "2e", 0.3393, 0.25, 0.7338]], "relaxed_in": "r²SCAN", "before_relaxation": {"source": "a calculated one from the Alexandria database", "space_group": "P2_1/m", "cell": {"a": 6.975, "b": 3.826, "c": 7.322, "beta": 111.62}, "sites": [["Ti", "2e", 0.0068, 0.25, 0.3232], ["Ti", "2e", 0.3005, 0.25, 0.1187], ["Ti", "2e", 0.6626, 0.25, 0.5548], ["Ni", "2e", 0.921, 0.25, 0.8972], ["Bi", "2e", 0.3376, 0.25, 0.7365]]}}, "values": {"formation_energy_eV_per_atom": -0.254, "energy_above_hull_meV_per_atom": 69, "cohesive_energy_eV_per_atom": 4.45, "band_gap_eV": 0.0, "states_at_fermi_level_per_eV_per_atom": 0.56, "unenhanced_sommerfeld_coefficient_mJ_per_K2_per_mol_of_atoms": 1.33, "density_g_per_cm3": 7.6, "volume_Å3_per_atom": 17.98, "magnetic_order": "antiferromagnetic", "kind_of_order_is_decided_in_this_method": true, "net_moment_μB_per_formula_unit": 0.0, "formation_energy_with_spin_orbit_eV_per_atom": -0.236, "band_gap_with_spin_orbit_eV": 0.0, "states_at_fermi_level_with_spin_orbit_per_eV_per_atom": 0.57, "dimensions_of_bonding": 3, "is_polar": false, "nearest_neighbours_Å": {"Ni–Ni": 2.4, "Ti–Ni": 2.4, "Ti–Bi": 2.85}, "neighbours": {"Ti1": "3 Ni (2 at 2.66 and 1 at 2.91 Å), 6 Ti at 2.88 to 3.43 Å and 3 Bi (2 at 2.96 and 1 at 3.07 Å)", "Ti2": "3 Ni (2 at 2.40 and 1 at 2.51 Å), 3 Bi (1 at 2.89 and 2 at 3.05 Å) and 4 Ti (1 at 2.97, 2 at 2.99 and 1 at 3.34 Å)", "Ti3": "1 Ni at 2.47 Å, 8 Ti at 2.85 to 3.43 Å and 3 Bi (2 at 2.85 and 1 at 2.99 Å)", "Ni": "2 Ni at 2.40 Å and 7 Ti at 2.40 to 2.91 Å", "Bi": "9 Ti at 2.85 to 3.07 Å"}, "shortest_distances_of_other_pairs_Å": {"Ni–Bi": 3.57, "Bi–Bi": 3.77}, "lowest_mixture_of_other_formulas": [{"formula": "Ti4NiBi2", "space_group": "I4/mcm", "share_of_atoms": 0.7, "formation_energy_eV_per_atom": -0.341, "structure_is_from": "the Materials Project"}, {"formula": "Ti2Ni", "space_group": "Fd-3m", "share_of_atoms": 0.3, "formation_energy_eV_per_atom": -0.28, "structure_is_from": "the Materials Project"}], "energy_above_that_mixture_meV_per_atom": 69}, "notes_on_the_results": {"notes": ["The values with spin–orbit coupling rest on a further run, with no atom moved and the spins started along c. All the others leave it out. In our tests on six compounds, our DFT code and VASP differed by 0.01 eV per atom on average in the coupling's effect on the formation energy. The coupling's change in the states at the Fermi level is only rough, above all near a band's edge, since its tetrahedra aren't corrected for the bands' curvature."]}, "run_times": {"relaxation_and_ground_state": ["The learned potential PET-OMat, first guess at the structure, which DFT may not use (10 atoms): 10 s on 4 vCPUs (AMD EPYC).", "Our DFT code, r²SCAN single point, 2 runs (10 atoms): 19 s (180 k-points, light settings) and 27 s (54 k-points, spin-polarised) on 4 vCPUs (Intel Xeon).", "Our DFT code, r²SCAN single point, 21 runs (spin-polarised): from 6 s (10 atoms, 200 k-points, light settings) to 56 s (20 atoms, 90 k-points, light settings) on 16 vCPUs, summing to 8.9 min.", "Our DFT code, r²SCAN relaxation, 2 runs (spin-polarised): 36 s (10 atoms, 200 k-points, 7 steps) and 46 s (20 atoms, 100 k-points, 5 steps) on 16 vCPUs (Intel Xeon).", "Our DFT code, r²SCAN single point with band energies (20 atoms, 252 k-points, bands at 204 k-points, spin-polarised): 1.9 min on 16 vCPUs (Intel Xeon).", "Our DFT code, r²SCAN single point with density of states (20 atoms, 56 k-points, 448-point k-mesh for the density of states, spin-polarised): 45 s on 16 vCPUs (Intel Xeon).", "Our DFT code, r²SCAN+SOC single point with density of states (20 atoms, 56 k-points, 448-point k-mesh for the density of states): 2.1 min on 16 vCPUs (AMD EPYC).", "Together these used 4.1 vCPU-hours."]}}